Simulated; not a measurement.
{"formula": "ZnS", "space_group": "P3m1", "property": "electric field gradients and quadrupole couplings", "method": {"name": "r²SCAN", "program": "dft", "known_error": "In our tests on 74 crystals, 83 quadrupole couplings of various elements lay typically 10% from the measured ones, and within 25% four times in five, though small ones can be far off."}, "notes": ["The gradients are for atoms at rest. Vzz is the tensor's principal value of largest size. A coupling is the size of eQVzz/h, for the isotope's tabulated quadrupole moment Q (Stone, IAEA, INDC(NDS)-0833, 2021). A site's number counts its element's sites in the structure's order.", "The remaining notes are on the crystal's structure and ground state.", "The gap in r²SCAN is typically 20 to 30% too narrow, by our tests."], "structure": {"cell": {"a": 3.81, "c": 31.133}, "sites": [["Zn", "1a", 0, 0, 0], ["Zn", "1a", 0, 0, 0.2002], ["Zn", "1a", 0, 0, 0.4004], ["Zn", "1a", 0, 0, 0.7002], ["Zn", "1b", "1/3", "2/3", 0.1001], ["Zn", "1b", "1/3", "2/3", 0.5003], ["Zn", "1b", "1/3", "2/3", 0.8001], ["Zn", "1c", "2/3", "1/3", 0.3003], ["Zn", "1c", "2/3", "1/3", 0.6002], ["Zn", "1c", "2/3", "1/3", 0.9001], ["S", "1a", 0, 0, 0.0749], ["S", "1a", 0, 0, 0.2751], ["S", "1a", 0, 0, 0.4753], ["S", "1a", 0, 0, 0.7751], ["S", "1b", "1/3", "2/3", 0.1752], ["S", "1b", "1/3", "2/3", 0.5752], ["S", "1b", "1/3", "2/3", 0.8751], ["S", "1c", "2/3", "1/3", 0.3753], ["S", "1c", "2/3", "1/3", 0.6752], ["S", "1c", "2/3", "1/3", 0.975]], "relaxed_in": "r²SCAN", "starting_structure": "a calculated one from the Materials Project"}, "values": {"sites": {"Zn1": {"Vzz_1e21_V_per_m2": 0.025, "asymmetry": 0.0, "Vzz_axis": "along c (towards a neighbouring S)", "isotope": "67Zn", "quadrupole_coupling_size_MHz": 0.075, "highest_NQR_line_MHz": 0.023}, "Zn2": {"Vzz_1e21_V_per_m2": 0.055, "asymmetry": 0.0, "Vzz_axis": "along c (towards a neighbouring S)", "isotope": "67Zn", "quadrupole_coupling_size_MHz": 0.162, "highest_NQR_line_MHz": 0.048}, "Zn3": {"Vzz_1e21_V_per_m2": 0.039, "asymmetry": 0.0, "Vzz_axis": "along c (towards a neighbouring S)", "isotope": "67Zn", "quadrupole_coupling_size_MHz": 0.116, "highest_NQR_line_MHz": 0.035}, "Zn4": {"Vzz_1e21_V_per_m2": 0.008, "asymmetry": 0.0, "Vzz_axis": "along c (towards a neighbouring S)", "isotope": "67Zn", "quadrupole_coupling_size_MHz": 0.023, "highest_NQR_line_MHz": 0.007}, "Zn5": {"Vzz_1e21_V_per_m2": -0.078, "asymmetry": 0.0, "Vzz_axis": "along c (towards a neighbouring S)", "isotope": "67Zn", "quadrupole_coupling_size_MHz": 0.23, "highest_NQR_line_MHz": 0.069}, "Zn6": {"Vzz_1e21_V_per_m2": 0.01, "asymmetry": 0.0, "Vzz_axis": "along c (towards a neighbouring S)", "isotope": "67Zn", "quadrupole_coupling_size_MHz": 0.029, "highest_NQR_line_MHz": 0.009}, "Zn7": {"Vzz_1e21_V_per_m2": 0.008, "asymmetry": 0.0, "Vzz_axis": "along c (towards a neighbouring S)", "isotope": "67Zn", "quadrupole_coupling_size_MHz": 0.023, "highest_NQR_line_MHz": 0.007}, "Zn8": {"Vzz_1e21_V_per_m2": -0.078, "asymmetry": 0.0, "Vzz_axis": "along c (towards a neighbouring S)", "isotope": "67Zn", "quadrupole_coupling_size_MHz": 0.229, "highest_NQR_line_MHz": 0.069}, "Zn9": {"Vzz_1e21_V_per_m2": 0.008, "asymmetry": 0.0, "Vzz_axis": "along c (towards a neighbouring S)", "isotope": "67Zn", "quadrupole_coupling_size_MHz": 0.025, "highest_NQR_line_MHz": 0.007}, "Zn10": {"Vzz_1e21_V_per_m2": 0.008, "asymmetry": 0.0, "Vzz_axis": "along c (towards a neighbouring S)", "isotope": "67Zn", "quadrupole_coupling_size_MHz": 0.023, "highest_NQR_line_MHz": 0.007}, "S1": {"Vzz_1e21_V_per_m2": 0.077, "asymmetry": 0.0, "isotope": "33S", "quadrupole_coupling_size_MHz": 0.13, "highest_NQR_line_MHz": 0.065}, "S2": {"Vzz_1e21_V_per_m2": 0.086, "asymmetry": 0.0, "isotope": "33S", "quadrupole_coupling_size_MHz": 0.144, "highest_NQR_line_MHz": 0.072}, "S3": {"Vzz_1e21_V_per_m2": 0.01, "asymmetry": 0.0, "isotope": "33S", "quadrupole_coupling_size_MHz": 0.016, "highest_NQR_line_MHz": 0.008}, "S4": {"Vzz_1e21_V_per_m2": 0.0}, "S5": {"Vzz_1e21_V_per_m2": 0.2, "asymmetry": 0.0, "isotope": "33S", "quadrupole_coupling_size_MHz": 0.337, "highest_NQR_line_MHz": 0.169}, "S6": {"Vzz_1e21_V_per_m2": 0.0}, "S7": {"Vzz_1e21_V_per_m2": 0.0}, "S8": {"Vzz_1e21_V_per_m2": 0.199, "asymmetry": 0.0, "isotope": "33S", "quadrupole_coupling_size_MHz": 0.333, "highest_NQR_line_MHz": 0.167}, "S9": {"Vzz_1e21_V_per_m2": 0.0}, "S10": {"Vzz_1e21_V_per_m2": 0.0}}}, "ground_state": {"method": "r²SCAN", "program": "dft", "energy_above_hull_meV_per_atom": 0, "magnetic_order": "none"}, "notes_on_the_results": {"notes": ["At S4, S6, S7, S9 and S10, Vzz is under 0.005 in size, and is counted as zero."]}, "run_times": {"this_property": ["r²SCAN single point with electric field gradients (20 atoms, 144 k-points): 44 s on 4 vCPUs (AMD EPYC)."]}}